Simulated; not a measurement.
{"formula": "Ni2Zn2Ga", "space_group": "C2/m", "property": "plasma frequency and Fermi velocity", "method": {"name": "r²SCAN", "program": "The DFT code and BoltzTraP2 26.3.1", "known_error": "In our tests on 28 metals, its plasma frequencies missed the measured ones by 13% in the median and were mostly too high, most of all in the magnets Fe and FeSn, at 1.7 and 2.6 times the measured."}, "notes": ["BoltzTraP2 interpolated the bands from 913 irreducible k-points. The sums over the Fermi surface are at 300 K, without spin–orbit coupling. The plasma frequency is Drude's, unscreened. All electrons are taken to have one mean free path λ, which isn't calculated. Correlations that make electrons heavier are left out."], "structure": {"cell": {"a": 7.348, "b": 3.837, "c": 5.262, "beta": 124.58}, "sites": [["Ni", "4i", 0.4033, 0, 0.1923], ["Zn", "4i", 0.1994, 0, 0.6148], ["Ga", "2a", 0, 0, 0]], "relaxed_in": "r²SCAN", "starting_structure": "a calculated one from the Alexandria database"}, "values": {"plasma_frequency_eV": 6.25, "rms_fermi_velocity_1e5_m_per_s": 8.04, "resistivity_times_mean_free_path_1e-16_ohm_m2": 10.4, "lowest_plasma_frequency_eV": 4.59, "highest_plasma_frequency_eV": 7.42, "resistivity_times_mean_free_path_along_best_axis_1e-16_ohm_m2": 7.55, "resistivity_times_mean_free_path_along_worst_axis_1e-16_ohm_m2": 17.0}, "ground_state": {"method": "r²SCAN", "program": "dft", "energy_above_hull_meV_per_atom": 63, "magnetic_order": "none"}, "notes_on_the_results": {"notes": ["The plasma frequency is 7.42 eV at 13° from a, 6.40 along b and 4.59 at 13° from the normal to the ab plane, with a root mean square of 6.25. On their own k-mesh, these sums have 0.28 states per eV and atom at the Fermi level.", "The resistivity times λ is 7.55 × 10⁻¹⁶ Ω m² at 14° from a, 10.3 along b and 17.0 at 14° from the normal to the ab plane, with a harmonic mean of 10.4."]}, "run_times": {"this_property": ["r²SCAN single point with band energies, 2 runs (5 atoms, 720 k-points): 19 s (bands at 323 k-points) and 21 s (bands at 320 k-points) on 4 vCPUs (AMD EPYC).", "r²SCAN single point with band energies (5 atoms, 720 k-points, bands at 913 k-points): 9 s on 16 vCPUs (AMD EPYC).", "BoltzTraP2, band interpolation and Boltzmann transport, 2 runs (5 atoms, 3 bands): 8 s (323 irreducible k-points) and 9 s (913 irreducible k-points) on 4 vCPUs (Intel Xeon).", "Together these used 6.2 vCPU-minutes."]}}